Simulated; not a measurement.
{"formula": "MnNi7", "space_group": "Fm-3m", "property": "magnetic ground state among collinear orders", "method": {"name": "r²SCAN", "program": "dft", "known_error": "On metals of V to Ni other than oxides and halides in our tests, it told rightly whether a magnet has a net moment or is an antiferromagnet in 82 of 96, made strong magnets' net moments 14% too large on average, and gave moments to 13 of 22 that have no magnetic order. Its competing phases and elements may have used one too. Put on one zero, their energies agreed within 0.13 meV per atom in nine of ten, but about one magnetic run in fifty ended in another state."}, "notes": ["The moments are spins alone, and a site's is that within a sphere whose radius is about 0.4 of its atom's shortest bond.", "A label such as Ni1 counts that element's sites, in the structure's order.", "Moments that are too large can reverse the polarisation's sign, as they do in iron.", "In our tests r²SCAN made most magnetic metals' net moments too large, a few by over half. A weak moment can be several times too large, and even a large one may not be real."], "caution": "Some of these results are doubtful; see the notes after them.", "structure": {"cell": {"a": 7.025}, "sites": [["Mn", "4a", 0, 0, 0], ["Ni", "4b", 0.5, 0.5, 0.5], ["Ni", "24d", 0, 0.25, 0.25]], "relaxed_in": "r²SCAN", "starting_structure": "a calculated one from the Alexandria database"}, "values": {"magnetic_order": "ferromagnetic", "kind_of_order_is_decided_in_this_method": true, "net_moment_μB_per_formula_unit": 8.57, "magnetisation_T": 1.15, "site_moments_μB": {"Mn": 3.51, "Ni1": 0.9, "Ni2": 0.76}, "spin_polarisation_at_fermi_level_percent": -67, "list_of_orders": [{"order": "parallel spins", "energy_meV_per_magnetic_atom": 0}, {"order": "spins opposed in 1/4 of the Mn–Mn pairs at 4.97 Å and half at 7.02 Å", "energy_meV_per_magnetic_atom": 33}, {"order": "spins opposed in half of the Mn–Mn pairs at 4.97 Å and all at 7.02 Å", "energy_meV_per_magnetic_atom": 85}, {"order": "spins opposed in 2/3 of the Mn–Mn pairs at 4.97 Å and none at 7.02 Å", "energy_meV_per_magnetic_atom": 93}]}, "ground_state": {"method": "r²SCAN", "program": "dft", "energy_above_hull_meV_per_atom": 17}, "notes_on_the_results": {"notes": ["By their coarse meshes of k-points, the list's energies can be several meV off.", "The polarisation is averaged over about 0.1 eV, and is negative since it favours the minority spin.", "This is the lowest state found from six collinear starts. The list's distances and energies, per Mn or Ni atom, are from rougher runs with fewer k-points, on the structure relaxed from parallel spins. With the two compared states relaxed and with the full k-points, the best other state of short period lies 87 meV per Mn or Ni atom higher. An order that turns over less often, as with two layers up and two down, lies closer to parallel spins, at +34 meV per Mn or Ni atom with the full k-points, but isn't counted as the best other state. The list leaves out further states, from +94 up."]}}